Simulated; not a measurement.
{"material": "amorphous Sb₁₈As₈Te₄₇Se₂₇", "nominal_atomic_percent": {"As": 8.0, "Sb": 18.0, "Se": 27.0, "Te": 47.0}, "how_its_cells_were_made": "A learned potential (a NEP) cooled 6 melts of about 100 atoms (starting temperature 1200 K) at 0.7 K/ps, under 0.3 GPa, and another, PET-MAD, annealed them. VASP, in r²SCAN+rVV10 without spin, then relaxed each glass's atoms and volume at 0 K. The melts were cooled under a load, which was chosen to bring six trial glasses near their measured densities. So fast a quench leaves more disorder than a real glass has, and the composition may really crystallise or unmix.", "cells": 6, "density": {"method": "The volume that VASP's r²SCAN+rVV10 gave after the learned potential's quench.", "known_error": "It was about 4% under the measured density in 32 chalcogenide glasses and films.", "g_per_cm3": 5.45}, "thermal_conductivity": {"method": "Calculated by the harmonic theory of Allen and Feldman, in r²SCAN+rVV10 without spin, by our plane-wave PAW DFT code. That relaxed each cell's atoms again at its volume, to 0.003 eV/Å, and found its force constants by perturbation theory, at 300 eV and Γ. They were interpolated to 4×4×4 wavevectors, with the long-ranged forces of the Born charges. Those forces are left out in cells 1, 3 and 5, and the levels there are smeared by 0.05 eV. A mode's diffusivity sums its couplings to the others by the heat flux, and we gave that sum's delta function a Gaussian's standard deviation of 0.28 to 0.29 meV, which is four spacings of the lower half of the modes. The modes have Bose–Einstein statistics, and the structure is frozen at every temperature. Anharmonicity, the long free paths of sound waves, any electrons' heat and a film's interfaces are left out.", "known_error": "It usually reads low, and it failed its check on changes. For about 35 chalcogenide glasses and films at room temperature, it gave a median of about 0.75 of the measured value, and 0.6 to 1.15 for eight in ten. Most bulk selenides read about 0.7, as did Ge₂Sb₂Te₅, the best-measured film, while one laboratory's films and two Te-rich glasses mostly read high. It followed the changes among bulk Ge–Ga–Se glasses, but among like tellurides it did worse than assuming none. Other temperatures are unchecked, and many such glasses soften or crystallise below 600 K.", "numerical_tests": "In tests on about ten chalcogenide cells, another k-point moved the value at 300 K by up to 4%, and the recommended 500 eV by about 1% at most. Leaving out the Born charges' forces lowered it by 2 to 6%. VASP's force constants, with our own sum, gave 7% more in one cell. Twice the atoms moved GeSe₂'s by −1 ± 3%.", "cautions": ["Some of these results are doubtful; see the notes after them."], "at_300_k_w_per_m_k": 0.144, "its_standard_error_over_the_cells": 0.002, "by_cell_at_300_k_w_per_m_k": {"1": 0.145, "2": 0.146, "3": 0.141, "4": 0.147, "5": 0.15, "6": 0.135}, "thermal_diffusivity_at_300_k_mm2_per_s": 0.119, "by_temperature_w_per_m_k": {"100 K": 0.135, "150 K": 0.14, "200 K": 0.142, "250 K": 0.143, "300 K": 0.144, "400 K": 0.144, "500 K": 0.145, "600 K": 0.145}, "notes_on_the_results": {"cautions": ["In cells 1 and 2, some interpolated modes away from Γ are imaginary, and are left out.", "In cell 2, halving or doubling the Gaussian changes the value at 100 K by 10%.", "Cell 1: Its response to a field was very uneven, or off by over 10% by the program's estimate, so it was run again without the field."]}}, "minimum_thermal_conductivity": {"method": "Cahill and Pohl's formula, for comparison, with the speeds of sound from Voigt's averages of VASP's r²SCAN+rVV10 elastic constants. For those a learned potential proposed how the ions follow a strain.", "known_error": "It reads high. For about 35 chalcogenides, the value at 300 K was a median 1.3 times the measured one, and 1.1 to 2.1 for eight in ten. Such cells' Young's moduli average about 14% under the measured ones, so the speeds are probably a little low.", "longitudinal_and_transverse_speeds_km_per_s": [2.18, 1.17], "at_300_k_w_per_m_k": 0.24, "at_high_temperature_w_per_m_k": 0.24}, "thermodynamics": {"method": "Our harmonic sums over the same r²SCAN+rVV10 modes of our DFT code, at constant volume.", "known_error": "They weren't checked against measurements. They leave out anharmonicity, expansion, the glass transition and the configurational entropy.", "heat_capacity_j_per_g_k": {"100 K": 0.185, "150 K": 0.206, "200 K": 0.215, "250 K": 0.22, "300 K": 0.222, "400 K": 0.225, "500 K": 0.226, "600 K": 0.227}, "vibrational_entropy_at_300_k_j_per_k_and_mole_of_atoms": 48.2, "zero_point_energy_mev_per_atom": 19.3}, "vibrations": {"method": "Our sums over the same harmonic r²SCAN+rVV10 modes and Allen–Feldman diffusivities of our DFT code, with the cells pooled. A participation ratio is 1 where all atoms share a mode's energy equally.", "known_error": "They weren't checked against measurements. In four cells of various glasses, VASP's wavenumbers agreed within about 5 cm⁻¹ (root mean square). So small a cell describes the lowest band poorly, and overstates a localised mode's participation ratio.", "columns": ["per cent of the modes", "their mean diffusivity in mm²/s", "per cent of the conductivity at 300 K", "their mean participation ratio at Γ", "per cent of the infrared intensity at Γ, by the Born charges of cells 2, 4 and 6"], "by_wavenumber_per_cm": {"0 to 20": [3.7, 0.451, 14.5, 0.44, 1.2], "20 to 40": [12.3, 0.258, 27.5, 0.48, 4.1], "40 to 60": [14.9, 0.177, 22.7, 0.47, 7.0], "60 to 80": [14.4, 0.128, 15.8, 0.43, 9.8], "80 to 100": [11.3, 0.085, 8.2, 0.34, 9.2], "100 to 120": [7.0, 0.052, 3.0, 0.19, 9.3], "120 to 140": [5.7, 0.04, 1.9, 0.15, 12.0], "140 to 160": [7.7, 0.04, 2.6, 0.16, 13.8], "160 to 180": [7.8, 0.031, 2.0, 0.14, 12.1], "180 to 200": [6.0, 0.022, 1.0, 0.1, 8.7], "200 to 220": [5.1, 0.014, 0.6, 0.08, 7.1], "220 to 240": [2.3, 0.005, 0.1, 0.04, 3.0], "240 to 260": [1.4, 0.002, 0.0, 0.03, 2.1], "260 to 280": [0.3, 0.001, 0.0, 0.02, 0.5], "280 to 300": [0.1, 0.0, 0.0, 0.03, 0.1]}}, "dielectric_response": {"method": "Perturbation theory in r²SCAN+rVV10 by our DFT code, on one shifted k-point, with the ions' part from the harmonic modes at Γ. One soft mode can dominate that part in a cell, so these are medians over cells 2, 4 and 6.", "known_error": "These weren't checked against measurements, and defect levels in a quenched cell's gap can inflate them. In 99 chalcogenide cells the electronic constant was a median 6% above that of a method in VASP, and the static one 9%. In cells 2, 4 and 6, the program warned that the k-points may be too few for this response.", "electronic_dielectric_constant": 15.8, "static_dielectric_constant": 35.1, "mean_born_charges_e": {"As": 1.77, "Sb": 3.28, "Se": -2.01, "Te": -0.42}}, "run_times": ["r²SCAN+rVV10 relaxation, perturbation theory with a field and Allen–Feldman sums in our DFT code, 4 runs (100 atoms): 2,934 to 3,489 s each on 16 vCPUs (AMD EPYC).", "r²SCAN+rVV10 relaxation, perturbation theory and Allen–Feldman sums in our DFT code, 3 runs (100 atoms): 2,966 to 3,650 s each on 16 vCPUs (AMD EPYC)."]}